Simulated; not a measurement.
{"formula": "La2Mn2Si2C", "space_group": "C2/m", "property": "relaxed structure and formation energy", "method": {"name": "r²SCAN", "program": "dft", "known_error": "On magnetic metals in our tests, it missed measured formation enthalpies by 0.08 eV per atom and volumes by 2% on average. Its competing phases and elements may have used any of our builds. Put on one zero, their energies agreed within 0.13 meV per atom in nine of ten, but about one magnetic run in fifty ended in another state."}, "notes": ["A learned potential took the relaxation's first steps, and DFT finished it. No distortion of lower symmetry was looked for, except any that an order of spins or orbitals brings, so the crystal may be unstable against one.", "The hull is built from a list of measured and predicted phases of these elements, in the same method. Most of those were relaxed by a learned potential and then loosely by DFT, which in a few left the potential's cell as it was.", "In our tests the cohesive energies of 22 transition metals missed by 0.4 eV per atom on average, and a compound carries its elements' errors in proportion.", "The states at the Fermi level are averaged over about 0.1 eV.", "Our list of phases has no other structure of this formula, so none was compared.", "r²SCAN can give a metal moments that are too large, or that the real one lacks, and can choose the wrong order."], "structure": {"cell": {"a": 11.257, "b": 4.09, "c": 7.233, "beta": 126.89}, "sites": [["La", "4i", 0.4393, 0, 0.6982], ["Mn", "4i", 0.1923, 0, 0.081], ["Si", "4i", 0.171, 0, 0.724], ["C", "2a", 0, 0, 0]], "relaxed_in": "r²SCAN", "before_relaxation": {"source": "a calculated one, made by putting other elements into a structure from the Materials Project or the Crystallography Open Database and relaxing it with the learned potential PET-OMat", "space_group": "C2/m", "cell": {"a": 11.106, "b": 4.078, "c": 7.195, "beta": 128.42}, "sites": [["La", "4i", 0.444, 0, 0.7024], ["Mn", "4i", 0.1925, 0, 0.0842], ["Si", "4i", 0.1874, 0, 0.7551], ["C", "2a", 0, 0, 0]]}}, "values": {"formation_energy_eV_per_atom": -0.539, "energy_above_hull_meV_per_atom": 30, "cohesive_energy_eV_per_atom": 5.01, "band_gap_eV": 0.0, "states_at_fermi_level_per_eV_per_atom": 0.47, "unenhanced_sommerfeld_coefficient_mJ_per_K2_per_mol_of_atoms": 1.12, "density_g_per_cm3": 5.69, "volume_Å3_per_atom": 19.02, "magnetic_order": "antiferromagnetic", "kind_of_order_is_decided_in_this_method": true, "net_moment_μB_per_formula_unit": 0.0, "dimensions_of_bonding": 3, "is_polar": false, "nearest_neighbours_Å": {"Mn–C": 1.87, "Mn–Si": 2.44, "La–C": 2.76}, "neighbours": {"La": "2 C at 2.76 Å (96° apart), 5 Si (1 at 3.13, 2 at 3.23 and 2 at 3.24 Å), 6 Mn at 3.24 to 3.57 Å and 6 La at 3.71 to 4.09 Å [1 more Si at 3.83 Å]", "Mn": "1 C at 1.87 Å, 3 Si (2 at 2.44 and 1 at 2.45 Å), 2 Mn at 3.01 Å and 6 La at 3.24 to 3.57 Å", "Si": "3 Mn (2 at 2.44 and 1 at 2.45 Å), 5 La (1 at 3.13, 2 at 3.23 and 2 at 3.24 Å) and 1 Si at 3.22 Å [1 more La at 3.83 Å]", "C": "2 Mn at 1.87 Å (180° apart) and 4 La at 2.76 Å [CMn₂La₄ octahedron, angles 84 to 96°]"}, "lowest_mixture_of_other_formulas": [{"formula": "LaMn2Si2", "space_group": "I4/mmm", "share_of_atoms": 0.436, "formation_energy_eV_per_atom": -0.631, "structure_is_from": "the Materials Project"}, {"formula": "LaMnSi", "space_group": "P4/nmm", "share_of_atoms": 0.262, "formation_energy_eV_per_atom": -0.609, "structure_is_from": "the Materials Project"}, {"formula": "La11Mn3C18", "space_group": "R-3", "share_of_atoms": 0.254, "formation_energy_eV_per_atom": -0.378, "structure_is_from": "the Materials Project"}, {"formula": "LaSi", "space_group": "Cmcm", "share_of_atoms": 0.048, "formation_energy_eV_per_atom": -0.809, "structure_is_from": "the Materials Project"}], "energy_above_that_mixture_meV_per_atom": 30}, "notes_on_the_results": {"notes": ["The formation energy is relative to double hcp La, antiferromagnetic δ-Mn (lower in r²SCAN than its usual form), diamond Si and graphite.", "The relaxed crystal is itself among the listed phases, one from OQMD."]}, "run_times": {"relaxation_and_ground_state": ["r²SCAN single point, 2 runs (7 atoms): 15 s (360 k-points, light settings) and 16 s (72 k-points, spin-polarised) on 4 vCPUs (AMD EPYC).", "r²SCAN single point, 19 runs (spin-polarised): from 6 s (7 atoms, 360 k-points, light settings) to 20 s (14 atoms, 320 k-points) on 16 vCPUs (AMD EPYC), summing to 3.6 min.", "r²SCAN relaxation, 3 runs (spin-polarised): from 20 s (14 atoms, 140 k-points, 6 steps) to 69 s (14 atoms, 180 k-points, 9 steps) on 16 vCPUs (AMD EPYC), summing to 1.9 min.", "r²SCAN single point with band energies (14 atoms, 320 k-points, bands at 258 k-points, spin-polarised): 40 s on 16 vCPUs (AMD EPYC).", "Together these used 1.7 vCPU-hours."]}}